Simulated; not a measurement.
{"formula": "LaNb2Ni9", "space_group": "R-3m", "property": "electric field gradients and quadrupole couplings", "method": {"name": "r²SCAN", "program": "our DFT code", "known_error": "In our tests on 74 crystals, none a known magnet or with a U, 83 quadrupole couplings lay typically 10% from the measured ones, but small ones can be far off, and in four salts with nearly degenerate d orbitals Fe's Mössbauer splittings were mostly 1.6 to 3 times too large."}, "notes": ["The gradients are for atoms at rest. Vzz is the tensor's principal value of largest size. A coupling is the size of eQVzz/h, for the isotope's tabulated quadrupole moment Q (Stone, IAEA, INDC(NDS)-0833, 2021). A site's number counts its element's sites in the structure's order.", "The gradients are those of the magnetic state, whose order, uneven filling of the orbitals or slight distortion can give a site a gradient or an asymmetry that the structure's symmetry forbids. Where it makes a site's atoms differ, the largest is given. An NQR line leaves out the hyperfine field of that order, which would split it."], "caution": "Some of these results are doubtful; see the notes after them.", "values": {"sites": {"La": {"Vzz_1e21_V_per_m2": -0.49, "asymmetry": 0.0, "isotope": "139La", "quadrupole_coupling_size_MHz": 2.45, "highest_NQR_line_MHz": 0.524}, "Nb": {"Vzz_1e21_V_per_m2": 5.12, "asymmetry": 0.0, "Vzz_axis": "along c", "isotope": "93Nb", "quadrupole_coupling_size_MHz": 39.6, "highest_NQR_line_MHz": 6.6}, "Ni1": {"Vzz_1e21_V_per_m2": -0.03}, "Ni2": {"Vzz_1e21_V_per_m2": -2.76, "asymmetry": 0.0, "isotope": "61Ni", "quadrupole_coupling_size_MHz": 10.8, "highest_NQR_line_MHz": 5.41}, "Ni3": {"Vzz_1e21_V_per_m2": -2.92, "asymmetry": 0.34, "isotope": "61Ni", "quadrupole_coupling_size_MHz": 11.4, "highest_NQR_line_MHz": 5.82}}}, "structure": {"cell": {"a": 4.824, "c": 23.62}, "sites": [["La", "3a", 0, 0, 0], ["Nb", "6c", 0, 0, 0.1446], ["Ni", "3b", 0, 0, 0.5], ["Ni", "6c", 0, 0, 0.3332], ["Ni", "18h", 0.1644, 0.8356, 0.246]], "relaxed_in": "r²SCAN", "starting_structure": "a guess, made by putting other elements into a known structure and scaling its cell"}, "ground_state": {"method": "r²SCAN", "program": "our DFT code", "energy_above_hull_meV_per_atom": 89, "magnetic_order": "antiferromagnetic", "kind_of_order_is_decided_in_this_method": false}, "notes_on_the_results": {"notes": ["By Löwdin's projections, Nb's d orbitals hold 4.34 electrons, and dxy + dx²−y² − (dxz + dyz)/2 − dz² is +0.08, with z along the axis of Vzz. These counts move charge from anions to cations, so they compare only between sites with like neighbours, and to about 0.03 electron. A positive imbalance makes Vzz more positive, but uneven p orbitals, which aren't counted, often outweigh it.", "The gradient at Ni1, Ni2 and Ni3 is less sure than the known error says. In our repeats of gradients over 0.3 × 10²¹ V/m² that passed our other checks, our DFT code's and VASP's sizes differed by over a quarter at 17 of 48 sites of Ni and 12 of 44 of Ir, against 4% of all others.", "At La, Ni1, Ni2 and Ni3, a coarser mesh of k-points may change the gradient by up to a quarter, or by 0.04 × 10²¹ V/m² where it is small.", "At Ni1 the asymmetry comes out as 0.00, and 61Ni's coupling and highest NQR line as 0.12 and 0.06 MHz. Only Vzz is given as a value, and it shows only that the gradient is near zero, since in a metal so small a one may be mostly the k-mesh's noise.", "The remaining notes are on the crystal's structure and ground state.", "The magnetic order is undecided, since the lowest states are too close to rank with confidence. DFT often gives a metal weak moments that the real one lacks, so this one's may not be real."]}, "run_times": {"this_property": ["Our DFT code, r²SCAN single point with electric field gradients, 2 runs (24 atoms, spin-polarised): 66 s (392 k-points) and 2.9 min (675 k-points) on 16 vCPUs.", "Our DFT code, r²SCAN single point (24 atoms, 392 k-points, spin-polarised): 73 s on 16 vCPUs (AMD EPYC).", "Together these used 83 vCPU-minutes."]}}